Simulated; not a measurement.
{"formula": "ScZrSnC", "space_group": "P-3m1", "property": "relaxed structure and formation energy", "method": {"name": "r²SCAN", "program": "dft", "known_error": "On alloys and other crystals with few anions or none in our tests, it missed measured formation enthalpies by 0.05 eV per atom and volumes by 1.5% on average. Its competing phases and elements may have used any of our builds. Put on one zero, their energies agreed within 0.13 meV per atom in nine of ten, but about one magnetic run in fifty ended in another state."}, "notes": ["A learned potential took the relaxation's first steps, and DFT finished it. No distortion of lower symmetry was looked for, except any that an order of spins or orbitals brings, so the crystal may be unstable against one.", "The values with spin–orbit coupling rest on a further run, with no atom moved. All the others leave it out.", "The hull is built from a list of measured and predicted phases of these elements, in the same method. Most of those were relaxed by a learned potential and then loosely by DFT, which in a few left the potential's cell as it was.", "In our tests the cohesive energies of 22 transition metals missed by 0.4 eV per atom on average, and a compound carries its elements' errors in proportion.", "The states at the Fermi level are averaged over about 0.1 eV.", "A label such as C1 counts that element's sites, in the structure's order.", "Our list of phases has no other structure of this formula, so none was compared.", "r²SCAN puts grey tin, the reference for Sn, about 0.1 eV per atom too far below white tin, the metal (against the real difference in Mehl et al., arXiv:2010.07168). So a metal's formation energy can be about 0.1 eV too high for each Sn atom, as our fit to measured intermetallics also finds, with a wide scatter. That changes its energy above the hull only where elemental Sn is a competing phase."], "values": {"formation_energy_eV_per_atom": -0.834, "energy_above_hull_meV_per_atom": 23, "cohesive_energy_eV_per_atom": 5.98, "band_gap_eV": 0.0, "states_at_fermi_level_per_eV_per_atom": 0.48, "unenhanced_sommerfeld_coefficient_mJ_per_K2_per_mol_of_atoms": 1.14, "density_g_per_cm3": 6.1, "volume_Å3_per_atom": 18.17, "magnetic_order": "none", "formation_energy_with_spin_orbit_eV_per_atom": -0.835, "band_gap_with_spin_orbit_eV": 0.0, "states_at_fermi_level_with_spin_orbit_per_eV_per_atom": 0.48, "dimensions_of_bonding": 3, "is_polar": false, "nearest_neighbours_Å": {"Sc–C": 2.29, "Zr–C": 2.32, "Zr–Sn": 3.11}, "neighbours": {"Sc": "3 C at 2.29 Å, 9 Sc (3 at 3.09 and 6 at 3.38 Å) and 3 Sn at 3.15 Å", "Zr": "3 C at 2.32 Å, 3 Sn at 3.11 Å and 9 Zr (3 at 3.17 and 6 at 3.38 Å)", "Sn": "3 Zr at 3.11 Å, 3 Sc at 3.15 Å and 6 Sn at 3.38 Å [anticuboctahedron]", "C1": "6 Sc at 2.29 Å [CSc₆ octahedron, angles 85 to 95°]", "C2": "6 Zr at 2.32 Å [CZr₆ octahedron, angles 86 to 94°]"}, "lowest_mixture_of_other_formulas": [{"formula": "Zr4SnC3", "space_group": "P6_3/mmc", "share_of_atoms": 0.5, "formation_energy_eV_per_atom": -0.965, "structure_is_by_analogy": true}, {"formula": "Sc4Sn2C", "space_group": "I4/mmm", "share_of_atoms": 0.438, "formation_energy_eV_per_atom": -0.855, "structure_is_from": "Alexandria"}, {"formula": "Sn", "share_of_atoms": 0.062}], "energy_above_that_mixture_meV_per_atom": 23}, "structure": {"cell": {"a": 3.382, "c": 14.672}, "sites": [["Sc", "2d", "1/3", "2/3", 0.0818], ["Zr", "2d", "1/3", "2/3", 0.4151], ["Sn", "2d", "1/3", "2/3", 0.7496], ["C", "1a", 0, 0, 0], ["C", "1b", 0, 0, 0.5]], "relaxed_in": "r²SCAN", "before_relaxation": {"source": "a calculated one from the Open Quantum Materials Database", "space_group": "P-3m1", "cell": {"a": 3.383, "c": 14.799}, "sites": [["Sc", "2d", "1/3", "2/3", 0.0811], ["Zr", "2d", "1/3", "2/3", 0.4157], ["Sn", "2d", "1/3", "2/3", 0.7495], ["C", "1a", 0, 0, 0], ["C", "1b", 0, 0, 0.5]]}}, "notes_on_the_results": {"notes": ["Through its 3 C, Sc shares edges with 3 Sc, and corners with 9 Sc (Sc–C–Sc 95 to 180°). Through its 3 C, Zr shares edges with 3 Zr, and corners with 9 Zr (Zr–C–Zr 94 to 180°). That count leaves out Sn.", "The formation energy is relative to hcp Sc (ferromagnetic in r²SCAN, unlike the real metal; the moments lower that metal by about 40 meV per Sc atom), ω-Zr (lower in r²SCAN than its usual form), grey Sn and graphite.", "No lower state came from starting with parallel or opposed spins."]}, "run_times": {"relaxation_and_ground_state": ["The learned potential PET-MAD, first guess at the structure, which DFT may not use (8 atoms): 17 s on 4 vCPUs (AMD EPYC).", "r²SCAN single point, 8 runs (8 atoms): from 4 s (288 k-points, light settings) to 19 s (900 k-points) on 4 vCPUs, summing to 91 s.", "r²SCAN single point, 3 runs (16 atoms, spin-polarised, light settings): from 10 s (144 k-points) to 21 s (162 k-points) on 16 vCPUs (AMD EPYC), summing to 41 s.", "r²SCAN relaxation (8 atoms, 288 k-points, 5 steps): 15 s on 4 vCPUs (Intel Xeon).", "r²SCAN single point with band energies (8 atoms, 432 k-points, bands at 211 k-points): 6 s on 16 vCPUs (AMD EPYC).", "r²SCAN single point with density of states (8 atoms, 162 k-points, 1,296-point k-mesh for the density of states): 11 s on 4 vCPUs (Intel Xeon).", "r²SCAN+SOC single point with density of states (8 atoms, 162 k-points, 1,296-point k-mesh for the density of states): 17 s on 16 vCPUs (Intel Xeon).", "Together these used 26 vCPU-minutes."]}}